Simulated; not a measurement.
{"formula": "Pt2Cu5Zn", "space_group": "Pbam", "property": "relaxed structure and formation energy", "method": {"name": "r²SCAN", "program": "our DFT code", "known_error": "On alloys and other crystals with few anions or none in our tests, it missed measured formation enthalpies by 0.05 eV per atom and volumes by 1.5% on average. Its competing phases and elements may have used any of our builds. Put on one zero, their energies agreed within 0.13 meV per atom in nine of ten, but about one magnetic run in fifty ended in another state."}, "notes": ["A learned potential took the relaxation's first steps, and DFT finished it. No distortion of lower symmetry was looked for, except any that an order of spins or orbitals brings, so the crystal may be unstable against one.", "The values with spin–orbit coupling rest on a further run, with no atom moved. All the others leave it out. In our tests on six compounds, our DFT code and VASP differed by 0.01 eV per atom on average in the coupling's effect on the formation energy.", "The hull is built from a list of measured and predicted phases of these elements, in the same method. Most of those were relaxed by a learned potential and then loosely by DFT, which in a few left the potential's cell as it was.", "In our tests the cohesive energies of 22 transition metals missed by 0.4 eV per atom on average, and a compound carries its elements' errors in proportion.", "The states at the Fermi level are averaged over about 0.1 eV.", "A label such as Cu1 counts that element's sites, in the structure's order.", "The formation energy is relative to fcc Pt, fcc Cu and hcp Zn.", "Our list of phases has no other structure of this formula, so none was compared."], "values": {"formation_energy_eV_per_atom": -0.257, "energy_above_hull_meV_per_atom": 0, "cohesive_energy_eV_per_atom": 4.3, "band_gap_eV": 0.0, "states_at_fermi_level_per_eV_per_atom": 0.21, "unenhanced_sommerfeld_coefficient_mJ_per_K2_per_mol_of_atoms": 0.49, "density_g_per_cm3": 12.66, "volume_Å3_per_atom": 12.68, "magnetic_order": "none", "formation_energy_with_spin_orbit_eV_per_atom": -0.245, "band_gap_with_spin_orbit_eV": 0.0, "states_at_fermi_level_with_spin_orbit_per_eV_per_atom": 0.21, "dimensions_of_bonding": 3, "is_polar": false, "nearest_neighbours_Å": {"Cu–Cu": 2.59, "Pt–Zn": 2.59}, "neighbours": {"Pt": "2 Zn at 2.59 Å and 10 Cu at 2.61 to 2.64 Å [cuboctahedron]", "Cu1": "6 Cu (4 at 2.60 and 2 at 2.61 Å), 4 Pt at 2.62 Å and 2 Zn at 2.63 Å [cuboctahedron]", "Cu2": "6 Cu (2 at 2.59, 2 at 2.60 and 2 at 2.61 Å), 4 Pt (2 at 2.61 and 2 at 2.64 Å) and 2 Zn at 2.65 Å [cuboctahedron]", "Cu3": "7 Cu (2 at 2.59, 3 at 2.61 and 2 at 2.63 Å), 4 Pt (2 at 2.61 and 2 at 2.63 Å) and 1 Zn at 2.64 Å [cuboctahedron]", "Zn": "4 Pt at 2.59 Å and 8 Cu (2 at 2.63, 2 at 2.64 and 4 at 2.65 Å) [cuboctahedron]"}, "shortest_distances_of_other_pairs_Å": {"Pt–Pt": 3.64, "Zn–Zn": 3.67}, "lowest_mixture_of_other_formulas": [{"formula": "PtCu3", "space_group": "Pm-3m", "share_of_atoms": 0.5, "formation_energy_eV_per_atom": -0.158, "structure_is_from": "the Materials Project"}, {"formula": "PtCu2Zn", "space_group": "P4/mmm", "share_of_atoms": 0.5, "formation_energy_eV_per_atom": -0.333, "structure_is_by_analogy": true}], "energy_above_that_mixture_meV_per_atom": -12}, "structure": {"cell": {"a": 5.256, "b": 10.508, "c": 3.674}, "sites": [["Pt", "4g", 0.2432, 0.3766, 0], ["Cu", "2b", 0, 0, 0.5], ["Cu", "4g", 0.2406, 0.128, 0], ["Cu", "4h", 0.0077, 0.7514, 0.5], ["Zn", "2d", 0, 0.5, 0.5]], "relaxed_in": "r²SCAN", "before_relaxation": {"source": "a calculated one from the Alexandria database", "space_group": "Pbam", "cell": {"a": 5.312, "b": 10.612, "c": 3.732}, "sites": [["Pt", "4g", 0.2438, 0.3763, 0], ["Cu", "2b", 0, 0, 0.5], ["Cu", "4g", 0.2411, 0.1278, 0], ["Cu", "4h", 0.0072, 0.7515, 0.5], ["Zn", "2d", 0, 0.5, 0.5]]}}, "notes_on_the_results": {"notes": ["The relaxed crystal is itself among the listed phases, one from OQMD.", "No lower state came from starting with parallel spins.", "Its electrons could fill whole bands, but these overlap the next by at least 1.96 eV."]}, "run_times": {"relaxation_and_ground_state": ["The learned potential PET-MAD, first guess at the structure, which DFT may not use (16 atoms): 17 s on 4 vCPUs (AMD EPYC).", "Our DFT code, r²SCAN single point, 2 runs (16 atoms): 14 s (180 k-points, light settings) and 25 s (48 k-points, spin-polarised) on 4 vCPUs.", "Our DFT code, r²SCAN single point, 3 runs (16 atoms): from 15 s (180 k-points, spin-polarised, light settings) to 20 s (420 k-points) on 16 vCPUs (Intel Xeon), summing to 53 s.", "Our DFT code, r²SCAN relaxation (16 atoms, 180 k-points, 5 steps): 20 s on 16 vCPUs (Intel Xeon).", "Our DFT code, r²SCAN single point with band energies (16 atoms, 216 k-points, bands at 203 k-points): 34 s on 16 vCPUs (Intel Xeon).", "Our DFT code, r²SCAN single point with density of states (16 atoms, 96 k-points, 768-point k-mesh for the density of states): 52 s on 16 vCPUs (Intel Xeon).", "Our DFT code, r²SCAN+SOC single point with density of states (16 atoms, 96 k-points, 768-point k-mesh for the density of states): 95 s on 16 vCPUs (Intel Xeon).", "Together these used 71 vCPU-minutes."]}}